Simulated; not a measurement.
{"formula": "C30H28N2O14Zn3", "space_group": "P-1", "property": "Bader charges", "method": {"name": "r²SCAN+rVV10, with Bader's analysis of the density", "program": "our DFT code", "known_error": "In our tests on over 100 crystals, our DFT code's and VASP's mean charges of an element differed by 0.01 e in the median, and by about 0.3 e at most, in perchlorates, where our DFT code's match a calculation with all the electrons."}, "notes": ["Sites are numbered by element in the order of the structure's list, and are given only where an element's atoms differ by 0.05 e or more.", "A Bader charge is not an oxidation state: in a salt it's usually smaller, and in an alloy it also counts how the atoms share the space.", "Our own script averages the atoms' charges, and gives any maximum of the density on a bond between two like atoms of a non-metal or metalloid to those atoms.", "The remaining notes are on the crystal's structure and ground state.", "The gap in r²SCAN+rVV10 is typically 20 to 30% too narrow, by our tests."], "values": {"mean_charges_e": {"N": -1.33, "H": 0.16, "Zn": 1.42, "C": 0.39, "O": -1.26}, "charges_of_unlike_sites_e": {"H1": 0.1, "H2": 0.15, "H3": 0.08, "H4": 0.1, "H5": 0.08, "H6": 0.09, "H7": 0.08, "H8": 0.05, "H9": 0.1, "H10": 0.62, "H11": 0.63, "H12": 0.04, "H13": 0.05, "H14": 0.05, "C1": 0.02, "C2": 0.44, "C3": -0.04, "C4": -0.04, "C5": 1.72, "C6": -0.04, "C7": 0.74, "C8": 0.28, "C9": 0.68, "C10": 0.45, "C11": -0.03, "C12": -0.04, "C13": 1.68, "C14": -0.04, "C15": 0.0}, "mean_basin_volumes_Å3": {"N": 11.3, "H": 5.6, "Zn": 9.0, "C": 9.6, "O": 15.0}}, "structure": {"cell": {"a": 8.074, "b": 9.762, "c": 11.352, "alpha": 107.94, "beta": 91.18, "gamma": 114.52}, "sites": [["N", "2i", 0.1783, 0.6035, 0.1887], ["H", "2i", 0.0592, 0.4674, 0.3007], ["H", "2i", 0.0961, 0.4621, 0.7963], ["H", "2i", 0.135, 0.3124, 0.9305], ["H", "2i", 0.1666, 0.947, 0.3235], ["H", "2i", 0.1836, 0.4025, 0.5517], ["H", "2i", 0.2149, 0.4121, 0.213], ["H", "2i", 0.2574, 0.9319, 0.5297], ["H", "2i", 0.3021, 0.5909, 0.3474], ["H", "2i", 0.2635, 0.228, 0.374], ["H", "2i", 0.2933, 0.18, 0.1495], ["H", "2i", 0.3642, 0.1927, 0.0294], ["H", "2i", 0.3966, 0.2808, 0.8837], ["H", "2i", 0.44, 0.2831, 0.7332], ["H", "2i", 0.4689, 0.5343, 0.1379], ["Zn", "1a", 0, 0, 0], ["Zn", "2i", 0.3556, 0.9069, 0.8753], ["C", "2i", -0.0033, 0.6884, 0.0901], ["C", "2i", 0.0158, 0.606, 0.1635], ["C", "2i", 0.0518, 0.993, 0.6149], ["C", "2i", 0.0933, 0.9681, 0.4009], ["C", "2i", 0.1056, 0.9818, 0.7374], ["C", "2i", 0.1449, 0.9613, 0.5153], ["C", "2i", 0.1483, 0.7746, 0.0422], ["C", "2i", 0.1899, 0.5128, 0.2678], ["C", "2i", 0.3194, 0.7701, 0.0693], ["C", "2i", 0.3303, 0.6804, 0.1409], ["C", "2i", 0.3217, 0.4442, 0.5289], ["C", "2i", 0.3657, 0.3471, 0.4303], ["C", "2i", 0.4123, 0.7067, 0.7037], ["C", "2i", 0.4565, 0.5983, 0.5989], ["C", "2i", 0.5003, 0.3387, 0.8331], ["O", "2i", 0.0008, 0.9883, 0.8176], ["O", "2i", 0.141, 0.8564, 0.9724], ["O", "2i", 0.2524, 0.9675, 0.7502], ["O", "2i", 0.2638, 0.2013, 0.0749], ["O", "2i", 0.2559, 0.6573, 0.7355], ["O", "2i", 0.4609, 0.8516, 0.0211], ["O", "2i", 0.4633, 0.1502, 0.2399]], "relaxed_in": "r²SCAN+rVV10", "starting_structure": "a measured one from the Crystallography Open Database"}, "ground_state": {"method": "r²SCAN+rVV10", "program": "our DFT code", "energy_above_hull_meV_per_atom": 156, "magnetic_order": "none"}, "notes_on_the_results": {"notes": ["The basins leave out 8% of the cell, where the density is under 0.001 electrons per bohr³."]}, "run_times": {"this_property": ["Our DFT code, r²SCAN+rVV10 single point with Bader charges (77 atoms, 60 k-points): 66 s on 16 vCPUs (AMD EPYC)."]}}